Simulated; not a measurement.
{"what": "Modifying a surface, as before an etch: added HF, on a rearranged form of fluorinated hexagonal La₂O₃(0001), with F", "coverage": "4 HF molecules in the cell, which is 3.3 per nm², or 4/9 for each (1×1) cell of the unreconstructed face", "series": "The coverage changes, through 1, 2, 4, 6 and 8 in the cell.", "method": "Plane-wave PAW DFT in our DFT code, with a smooth cutoff centred on 570 eV, a Γ-centred 2×2 mesh, a dipole correction, and Gaussian smearing of 0.02 eV, extrapolated to zero. Slabs and gases were relaxed in r²SCAN+rVV10. RPBE, rev-vdW-DF2 and HSE06 are single points on the r²SCAN+rVV10 structures and lattice, and of those only rev-vdW-DF2 has dispersion. The cell keeps the untreated lattice, so a modified layer can be strained. Energies have no zero-point, thermal or spin–orbit terms, and none is a barrier. Each slab's energy had a search for lower electronic states, spin-polarised ones included (a lighter one in HSE06). Each gas is the lowest of a few shapes, in each functional's own lowest spin, which needn't be the measured ground state.", "starting_surface": "La₃₆F₁₈O₄₅, over 120.3 Å². The slab was cut from the bulk crystal, with 2 layers of five planes, of which the lowest is held. Some of the top layer's O were each exchanged for two F, at places that were sought with the learned potential PET-MAD and ranked in r²SCAN+rVV10. That layer is an oxyfluoride, with about a quarter of the F below the surface. Its back is bare and relaxed. The ending has many forms. This is the lowest that a search found in this cell, and an adsorbate may bring about a lower one. All that, and any count in its name, describes the surface as it was first made. A further search with nothing added, on learned potentials and then in DFT, found a rearranged form, which is the start here. Its energy against the first, in eV a cell, is -5.70 in r²SCAN+rVV10, -5.58 in RPBE and -5.46 in rev-vdW-DF2. Back bonds broken: 10 La–O and 21 La–F. New ones: 32 La–F and 12 La–O. Atoms other than H, N, O, S and halogens that lie over 1.2 Å from the first places that they best match: 9 La (up to 2.3 Å). A real surface needn't have this form.", "search": "Basin hopping with short anneals, on the learned potentials PET-MAD-XS and PET-MAD-S (1.6), which have no spin, tried 7,237 structures, with the added atoms on the surface, in its bonds and beneath it. From the lowest, 400 more were tried on another learned potential. The lowest from a search that began on the surface as it was first made was a start and a candidate too. The surface's own atoms could move, but none was added or lost. A structure didn't count if a molecule had come off (but for a hydride that hydrogen bonds hold), if two like added atoms had bonded, if one lay among the held atoms, or if it stood over 6 Å above the starting top. DFT calculated 21 of them and relaxed 17, with PET-MAD-S choosing the optimiser's steps. The lowest in this cell needn't be the real surface's form, nor one that it can reach.", "known_errors": "This surface's values haven't been checked against measurements. On elemental metals, r²SCAN+rVV10 overbound 14 measured adatoms by a mean 12% of their bonds (0.41 eV), and RPBE erred by 5%. Against nine measured enthalpies of reactions among main-group gases, the bare electronic energies were off by a mean 2% (0.16 eV) in r²SCAN+rVV10, 8% in RPBE, 5% in rev-vdW-DF2 and 2% in HSE06. Against four of tungsten's fluorides, which also lack spin–orbit coupling, r²SCAN+rVV10 overbound by a mean 7% (0.9 eV). Removal energies haven't been checked against measurements, and aren't etch rates. They can jump by several eV between coverages, with how well the hole heals. Of about 1,600 whose remaining atoms another calculation also reached, a fifth were over 10% lower with the rest in its lowest known form. RPBE's removal energies can be far below the others'. In one test each on Si, TiN and HfO₂, relaxing the slabs in RPBE at its own volume raised them by 1, 5 and 19% (up to 0.65 eV), which closed under a fifth of that difference. A second search, twice as hard and from another seed, ended over 0.05 eV a cell above or below the first in 3 of 78 plain overlayers, and in 33 of 76 rebuilt layers. Those 33 differed by a median 3% of the mean reaction energy (0.04 eV), and four by over 10%. On the same structures and one k-point, VASP differed from our DFT code by a mean 0.7% in both 173 reaction energies (0.01 eV) and 100 removal energies (0.03 eV). Lower structures can still have been missed. A rebuilt layer's shift of levels depends on the structure that its search ended in, which all the methods share. In 76 such layers a second search moved it by a mean 22% (0.24 eV) in r²SCAN+rVV10, and by up to 2 eV, with a change of sign. It moved 78 plain overlayers' shifts by a mean 4%, and seven of those by 0.05 to 0.5 eV.", "lowest_structure_in_r²SCAN+rVV10": "Back bonds broken in the cell: 15 (3 of them to the starting surface's bridging OH, NHₓ or F). Added atoms that lie beneath a neighbour, other than H on N, O or a halogen: 2. Still whole: 0 of the 4 HF. New bonds among the surface's own atoms: 5 La–O and 6 La–F.", "reaction_energies_eV (negative is downhill)": [{"reaction": "HF(g) → HF(surface, split or whole)", "mean_from_the_starting_surface": {"r²SCAN+rVV10": -1.63, "RPBE": -0.88, "rev-vdW-DF2": -1.36, "HSE06": -1.31}, "methods_on_its_sign": "they agree", "mean_from_2_to_4_in_the_cell": {"r²SCAN+rVV10": -1.87, "RPBE": -1.14, "rev-vdW-DF2": -1.61, "HSE06": -1.54}}], "taking_off_an_atom": {"about": "The energy to take one atom of the surface into the gas, alone or with ligands from within 5 Å. PET-MAD-S ranked up to 12 unlike atoms that have enough within that reach, mostly with only their own and the nearest others, and DFT relaxed what the easiest of those left behind. That had no further search, so each value is an upper bound on its reaction's energy in this cell. A lone atom was taken from a modified site. Bonds and moves are net changes, since a like atom can drop into the hole. Only these products were tried.", "from_this_surface": [{"leaves_as": "LaF₃(g)", "its_unpaired_electrons_in_r²SCAN+rVV10": 0, "energy_eV": {"r²SCAN+rVV10": 5.62, "RPBE": 2.22, "rev-vdW-DF2": 4.66, "HSE06": 4.09}, "methods_on_the_sign": "they agree", "bonds_cut": {"La–F": 10, "La–O": 1}, "its_ligands": "It had 3 of its 3 ligands already.", "atoms_tried": 9, "largest_move_of_the_rest_Å": 1.73}, {"leaves_as": "H₂O(g)", "its_unpaired_electrons_in_r²SCAN+rVV10": 0, "energy_eV": {"r²SCAN+rVV10": 1.48, "RPBE": 0.62, "rev-vdW-DF2": 1.25, "HSE06": 1.12}, "methods_on_the_sign": "they agree", "bonds_cut": {"La–O": 2, "O–H": 1}, "its_ligands": "It had 1 of its 2 ligands, and took 1 from other atoms.", "atoms_tried": 5, "largest_move_of_the_rest_Å": 2.14, "with_the_rest_in_its_lowest_known_form": {"about": "Another calculation reached a lower structure of the remaining atoms, by taking H₂O off the surface with added HF (4 in the cell), in another structure of that surface. Getting there from this one may take several hops, which weren't calculated.", "energy_eV": {"r²SCAN+rVV10": 1.02, "RPBE": 0.45, "rev-vdW-DF2": 0.83, "HSE06": 0.79}}}]}, "the_modified_layer": {"about": "All in r²SCAN+rVV10, as means over each group. For the surface's own atoms, two numbers are the values before and after the modification. Bonds are judged by distance. A back bond joins two of the starting surface's atoms, other than H and terminal groups, and counts as broken once it's 25% longer or another atom has gone into it. ICOHP (more negative for a stronger covalent bond, and not a bond energy) and the bond order ICOBI come from our DFT code's own, still provisional projection, and compare only between bonds of the same elements. Bader's charges are left out where their basins are in doubt. Löwdin's depend on the projection, and show only trends. An H on an anion can lie near enough to La to count as bonded to it, here and in the removals, which is only a contact. The starting surface already has atoms like the added ones, so which count as added, here and in the structure, goes only by matching their places, and differs from the net change. That also counts any contact that has only slipped across our limit for a bond, with hardly a move.", "added_atoms": [{"atoms": "1 F, bonded to 3 La, with at least one of those over 0.6 Å above it", "height_over_those_Å": -0.13, "Bader_charge_e": -0.8, "Löwdin_charge_e": -0.41, "F–La": {"length_Å": 2.431, "range_Å": [2.35, 2.58], "ICOHP_eV": -2.86, "ICOBI": 0.31}}, {"atoms": "1 F, bonded to 4 La, with at least one of those over 0.6 Å above it", "height_over_those_Å": -0.13, "Bader_charge_e": -0.81, "Löwdin_charge_e": -0.44, "F–La": {"length_Å": 2.578, "range_Å": [2.37, 2.69], "ICOHP_eV": -2.12, "ICOBI": 0.23}}, {"atoms": "1 F, bonded to 2 La", "height_over_those_Å": 1.36, "Bader_charge_e": -0.81, "Löwdin_charge_e": -0.51, "F–La": {"length_Å": 2.424, "ICOHP_eV": -3.18, "ICOBI": 0.37}}, {"atoms": "1 F, bonded to 3 La", "height_over_those_Å": 0.99, "Bader_charge_e": -0.8, "Löwdin_charge_e": -0.45, "F–La": {"length_Å": 2.479, "range_Å": [2.39, 2.58], "ICOHP_eV": -2.67, "ICOBI": 0.3}}, {"atoms": "4 H, bonded to 1 O", "height_over_those_Å": 0.82, "Bader_charge_e": 0.56, "Löwdin_charge_e": 0.39, "H–O": {"length_Å": 0.964, "ICOHP_eV": -9.39, "ICOBI": 0.81}}], "net_change_in_the_count_of_F_atoms, by_their_bonds_to_atoms_other_than_H": {"F with 2": 1, "F with 3": -1, "F with 4": 4}, "lowest_and_highest_added_atom_over_the_starting_top_Å": [-2.31, 1.35], "mean_distance_to_the_nearest_like_added_atom_Å": {"F": 2.65, "H": 3.18}, "the_surface's_atoms": [{"atoms": "4 La, bonded to 1 F of the added atoms", "rise_Å": 0.09, "Bader_charge_e": [2.2, 2.23], "change_of_Löwdin_charge_e": 0.03, "back_bonds_an_atom": {"before": 7.5, "kept": 6.5, "broken": 1.0, "new": {"O": 0.2, "F": 0.2}}, "kept_back_bonds": {"to": "F, O", "length_Å": [2.45, 2.47], "ICOHP_eV": [-3.09, -2.99], "ICOBI": [0.393, 0.379]}}, {"atoms": "2 La, bonded to 2 F of the added atoms", "rise_Å": 0.2, "Bader_charge_e": [2.22, 2.27], "change_of_Löwdin_charge_e": 0.05, "back_bonds_an_atom": {"before": 7.0, "kept": 6.0, "broken": 1.0, "new": {"F": 0.5}}, "kept_back_bonds": {"to": "F, O", "length_Å": [2.463, 2.501], "ICOHP_eV": [-3.02, -2.84], "ICOBI": [0.388, 0.362]}}, {"atoms": "1 La, bonded to 4 F of the added atoms", "rise_Å": 0.18, "Bader_charge_e": [2.22, 2.31], "change_of_Löwdin_charge_e": 0.08, "back_bonds_an_atom": {"before": 7.0, "kept": 5.0, "broken": 2.0}, "kept_back_bonds": {"to": "F, O", "length_Å": [2.48, 2.491], "ICOHP_eV": [-2.81, -2.71], "ICOBI": [0.346, 0.33]}}, {"atoms": "4 lifted O, bonded to 1 H of the added atoms", "rise_Å": 2.14, "Bader_charge_e": [-1.37, -1.32], "change_of_Löwdin_charge_e": -0.07, "back_bonds_an_atom": {"before": 4.0, "kept": 1.5, "broken": 2.5, "new": {"La": 1.0}}, "kept_back_bonds": {"to": "La", "length_Å": [2.379, 2.559], "ICOHP_eV": [-4.11, -2.73], "ICOBI": [0.599, 0.369]}}], "broken_back_bonds_in_the_cell": 15}, "levels_eV": {"about": "The edges are the highest filled and lowest empty levels on the mesh, from the vacuum over the top face. The whole slab's are often states of its untreated back, so the upper half's take only levels with a third or more of their weight above about the starting slab's middle, and can jump by 1 eV or more as a level crosses that share. They are a thin slab's, which may be surface states, and aren't the bulk's ionisation energy or electron affinity.", "edges": {"r²SCAN+rVV10": {"before": {"whole_slab": [-5.61, -1.07], "upper_half": [-6.32, -1.07]}, "after": {"whole_slab": [-5.43, -0.95], "upper_half": [-5.94, -0.95]}}, "HSE06": {"before": {"whole_slab": [-6.22, -0.87], "upper_half": [-7.08, -0.87]}, "after": {"whole_slab": [-6.06, -0.92], "upper_half": [-6.61, -0.92]}}}, "rise_of_the_vacuum_level_over_the_held_atoms'_potential": {"r²SCAN+rVV10": -0.17, "RPBE": -0.18, "rev-vdW-DF2": -0.19, "HSE06": -0.15}}, "other_structures": {"others_that_r²SCAN+rVV10_relaxed_to_within_0.01_to_0.2_eV_a_cell": 6, "some_with_other_sites_or_bonds (which needn't be the next lowest)": [{"r²SCAN+rVV10_energy_above_this_one_eV_a_cell": 0.14, "added_atoms": "4 H bonded to 1 O; 2 F bonded to 4 La, with at least one of those over 0.6 Å above it; 1 F bonded to 2 La; 1 F bonded to 3 La, with at least one of those over 0.6 Å above it. Broken bonds of the surface's own: 10. New ones: 7."}]}, "structure": {"about": "Relaxed in r²SCAN+rVV10, in Cartesian Å, and without its 45 deepest atoms.", "cell": [[11.786, 0.0, 0.0], [-5.893, 10.207, 0.0], [0.0, 0.0, 31.0]], "added": ["H 5.81 0.79 14.67", "H 9.73 0.48 14.49", "H -1.97 8.14 14.30", "H 2.26 8.24 14.21", "F -0.72 1.97 13.77", "F 7.93 2.19 13.34", "F 0.12 2.42 11.32", "F 7.85 3.51 11.00"], "others": ["O 3.69 9.92 13.93", "O 5.66 0.73 13.72", "F 3.94 4.55 13.48", "F 7.88 4.78 13.48", "O 1.84 7.90 13.41", "F -0.01 4.61 13.40", "O -2.02 8.05 13.34", "F 1.93 1.01 13.19", "O 5.91 8.00 12.95", "La 5.66 10.20 12.46", "La 7.79 0.01 12.37", "La -2.00 3.48 12.36", "La 2.00 3.47 12.33", "La 4.01 6.74 12.31", "La 5.89 3.40 12.30", "La -0.01 6.70 12.24", "La 7.76 6.79 12.23", "La 3.97 0.17 12.19", "O 3.83 2.40 11.63", "O 1.96 5.61 11.52", "O -1.91 5.68 11.50", "O 5.83 5.56 11.50", "F 9.59 1.26 11.40", "F -0.05 8.94 11.37", "F -3.87 9.15 11.33", "F 3.77 8.92 11.32", "F 6.17 1.28 11.14", "F 5.87 10.19 9.93", "F 3.94 6.81 9.82", "F 7.83 6.84 9.82", "F 1.96 10.12 9.82", "F 1.98 3.38 9.81", "F 0.02 6.84 9.80", "F -1.96 10.21 9.79", "F -1.83 3.40 9.78", "F 5.76 3.42 9.73", "La -1.97 5.65 8.75", "La 7.85 2.27 8.74", "La 5.88 5.65 8.73", "La 1.97 5.66 8.72", "La 3.93 2.28 8.68", "La -0.01 2.26 8.68", "La 3.92 9.08 8.67", "La -3.95 9.07 8.65", "La 0.01 9.09 8.64", "O 7.86 4.53 8.04", "O -1.97 7.94 8.04", "O 0.01 4.54 8.03", "O 5.89 7.94 8.03", "O 1.95 1.11 8.02", "O 9.81 1.13 8.02", "O 3.91 4.54 8.02", "O 1.97 7.93 8.02", "O 5.90 1.14 8.00"]}, "run_times": ["r²SCAN+rVV10 relaxation of the starting surface in our DFT code, with other functionals' single points, 2 runs (99 atoms): 763 to 1,169 s each on 16 vCPUs (AMD EPYC, Intel Xeon).", "r²SCAN+rVV10 relaxations of a gas in our DFT code, with other functionals' single points, 3 runs (2 to 4 atoms): 230 to 1,851 s each on 8 vCPUs (AMD EPYC, Intel Xeon).", "relaxations with the treatment undone, on the learned potential PET-MAD-S (1.6): 23 s on 16 vCPUs (Intel Xeon 6975P-C).", "HSE06 single points in our DFT code, from r²SCAN+rVV10's states, 2 runs (99 to 107 atoms): 49 to 122 s each on one H100.", "basin hopping on the learned potentials PET-MAD-XS and PET-MAD-S (1.6), 2 runs (107 atoms): 1,965 to 2,303 s each on 16 vCPUs (AMD EPYC, Intel Xeon).", "random changes to structures, with no calculation, 2 runs: 5 to 6 s each on 4 vCPUs (AMD EPYC, Intel Xeon).", "relaxations with a learned potential, and not DFT, 2 runs (107 atoms): 11 to 13 s each on one shared H100.", "r²SCAN+rVV10 relaxations of a coverage's candidates in our DFT code, with other functionals' single points (107 atoms): 3,915 s on 16 vCPUs (AMD EPYC).", "r²SCAN+rVV10 relaxations of the surfaces that products leave behind, in our DFT code, with other functionals' single points (104 atoms): 1,903 s on 16 vCPUs (AMD EPYC)."]}